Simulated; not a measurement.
{"formula": "PbBe2(PO4)2", "space_group": "P2_1/c", "property": "band gap under pressure", "method": {"name": "r²SCAN, from cells of slightly less and more volume with the shape and atoms relaxed, at 0 K", "program": "dft", "known_error": "In our tests of r²SCAN on nine mostly stiff crystals without moments, the gap's dE/d ln V was on average 1.0 eV from the measured one and its dE/dP 7 meV per GPa, though a soft crystal's error per GPa can be many times that."}, "notes": ["The slopes leave out spin–orbit coupling, which can change them.", "The remaining notes are on the crystal's structure and ground state.", "The gap in r²SCAN is typically 20 to 30% too narrow, by our tests.", "With spin–orbit coupling a gap in r²SCAN is usually too narrow, so it needn't be nearer the real one than the gap without."], "caution": "Some of these results are doubtful; see the notes after them.", "values": {"gap_slope_with_pressure_meV_per_GPa": null, "gap_slope_with_log_volume_eV": null, "least_direct_gap_slope_with_log_volume_eV": null, "hydrostatic_bulk_modulus_GPa": 66.2}, "structure": {"cell": {"a": 8.082, "b": 9.048, "c": 8.42, "beta": 90.11}, "sites": [["Pb", "4e", 0.2437, 0.0924, 0.3941], ["Be", "4e", 0.0717, 0.0825, 0.7736], ["Be", "4e", 0.4241, 0.6932, 0.4349], ["P", "4e", 0.0658, 0.6958, 0.4317], ["P", "4e", 0.4364, 0.0871, 0.7692], ["O", "4e", 0.0181, 0.5871, 0.2977], ["O", "4e", 0.0473, 0.6442, 0.8688], ["O", "4e", 0.0618, 0.1794, 0.9331], ["O", "4e", 0.2389, 0.6669, 0.4934], ["O", "4e", 0.2587, 0.1014, 0.701], ["O", "4e", 0.4443, 0.1842, 0.9177], ["O", "4e", 0.4457, 0.6405, 0.8623], ["O", "4e", 0.4846, 0.5729, 0.3029]], "relaxed_in": "r²SCAN", "starting_structure": "a calculated one from the Materials Project"}, "ground_state": {"method": "r²SCAN", "program": "dft", "energy_above_hull_meV_per_atom": 0, "band_gap_eV": 5.21, "band_gap_with_spin_orbit_eV": 4.59, "magnetic_order": "none"}, "notes_on_the_results": {"notes": ["With 2% less and more volume (steps of 0.02 in ln V), and the shape and atoms relaxed, the pressure changes by +1.20 and −1.45 GPa, which is a bulk modulus of 66.2 GPa. Each 1% of volume changes a by −0.03%, b by 0.22% and c by 0.82%, and the angles too.", "The r²SCAN gap changes by +75 meV when squeezed and by −101 meV when stretched. Those make no single slope. The squeezed side alone gives a dE/d ln V of −3.73 eV and the stretched side −5.07, and neither counts as a result.", "The least direct gap changes by +66 meV when squeezed and by −96 meV when stretched. Those make no single slope. The squeezed side alone gives a dE/d ln V of −3.32 eV and the stretched side −4.80, and neither counts as a result.", "The remaining notes are on the crystal's structure and ground state.", "The ground state's band edges weren't searched for again with spin–orbit coupling, so its gap with that may be too wide."]}, "run_times": {"this_property": ["r²SCAN relaxation in a fixed cell, 9 runs (52 atoms, 72 k-points): from 33 s (4 steps) to 85 s (6 steps) on 16 vCPUs, summing to 8.8 min.", "r²SCAN single point with band energies, 3 runs (52 atoms, 3×3×3 k-mesh, bands at 48 k-points): 18 to 32 s each on 16 vCPUs, summing to 71 s.", "Together these used 2.7 vCPU-hours."]}}